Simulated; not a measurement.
{"formula": "Ni2PdSe4", "space_group": "P-1", "property": "electric field gradients and quadrupole couplings", "method": {"name": "r²SCAN", "program": "our DFT code", "known_error": "In our tests on 74 crystals, 83 quadrupole couplings of various elements lay typically 10% from the measured ones, and within 25% four times in five, though small ones can be far off."}, "notes": ["The gradients are for atoms at rest. Vzz is the tensor's principal value of largest size. A coupling is the size of eQVzz/h, for the isotope's tabulated quadrupole moment Q (Stone, IAEA, INDC(NDS)-0833, 2021). A site's number counts its element's sites in the structure's order.", "The gradient at Ni is less sure than the known error says. In our repeats of gradients over 0.3 × 10²¹ V/m² that passed our other checks, our DFT code's and VASP's sizes differed by over a quarter at 17 of 48 sites of Ni and 12 of 44 of Ir, against 4% of all others."], "caution": "Some of these results are doubtful; see the notes after them.", "values": {"sites": {"Ni": {"Vzz_1e21_V_per_m2": -5.4, "asymmetry": 0.56, "Vzz_axis": "at 84° to its shortest bond (to Se)", "isotope": "61Ni", "quadrupole_coupling_size_MHz": 21.1, "highest_NQR_line_MHz": 11.1}, "Pd": {"Vzz_1e21_V_per_m2": null}, "Se1": {"Vzz_1e21_V_per_m2": 9.19, "asymmetry": 0.71}, "Se2": {"Vzz_1e21_V_per_m2": -13.5, "asymmetry": 0.71}}}, "structure": {"cell": {"a": 3.921, "b": 5.986, "c": 6.141, "alpha": 65.45, "beta": 78.53, "gamma": 84.56}, "sites": [["Ni", "2i", 0.3611, 0.3135, 0.4505], ["Pd", "1a", 0, 0, 0], ["Se", "2i", 0.0989, 0.4632, 0.7406], ["Se", "2i", 0.4233, 0.0433, 0.2555]], "relaxed_in": "r²SCAN", "starting_structure": "a calculated one from the Alexandria database"}, "ground_state": {"method": "r²SCAN", "program": "our DFT code", "energy_above_hull_meV_per_atom": 39, "magnetic_order": "none"}, "notes_on_the_results": {"notes": ["In 10²¹ V/m², Vzz comes out as +2.92 (asymmetry 0.76) at Pd. That isn't given as a value, since it's what is left of large parts that cancel, on which our codes have disagreed.", "By Löwdin's projections, Ni's d orbitals hold 8.78 electrons, and dxy + dx²−y² − (dxz + dyz)/2 − dz² is −0.29, with z along the axis of Vzz. These counts move charge from anions to cations, so they compare only between sites with like neighbours, and to about 0.03 electron. A positive imbalance makes Vzz more positive, but uneven p orbitals, which aren't counted, often outweigh it.", "At Se1 and Se2, a coarser mesh of k-points may change the gradient by up to a quarter, or by 0.04 × 10²¹ V/m² where it is small."]}, "run_times": {"this_property": ["Our DFT code, r²SCAN single point with electric field gradients, 2 runs (7 atoms): 28 s (1,584 k-points) and 63 s (3,234 k-points) on 16 vCPUs (AMD EPYC).", "Our DFT code, r²SCAN single point (7 atoms, 728 k-points): 32 s on 16 vCPUs (AMD EPYC).", "Together these used 33 vCPU-minutes."]}}